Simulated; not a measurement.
{"formula": "Lu2CBr2", "space_group": "R-3m", "property": "effective masses", "method": {"name": "r²SCAN+rVV10 without spin–orbit coupling or phonons, as the bare bands' conductivity masses, averaged over each edge's carriers at 300 K", "program": "The DFT code and BoltzTraP2 26.3.1", "known_error": "In our tests against HSE06 with spin–orbit coupling, r²SCAN's mean masses were 8% off for the electrons of 12 semiconductors and 13% off for the holes of nine, which were mostly too light."}, "notes": ["A carrier's mass is the harmonic mean over directions.", "The distance to the next band is the least at one k-point, among the states within 0.1 eV of the edge.", "Spin–orbit coupling splits a degenerate valence top, and can make the holes' density-of-states mass lighter.", "Coordinates of k are in the reciprocal axes of the conventional cell.", "The remaining notes are on the crystal's structure and ground state.", "The gap in r²SCAN+rVV10 is typically 20 to 30% too narrow, by our tests."], "values": {"electron_mass_mₑ": 0.5, "electron_masses_by_direction_mₑ": {"in the ab plane": 0.34, "along c": 11}, "electron_density_of_states_mass_mₑ": 2.2, "effective_density_of_conduction_states_at_300_K_per_cm3": 8.1e+19, "conduction_bottom_at": "zone-boundary point k = (0.5, 0, 0.5)", "distance_to_the_next_conduction_band_eV": 3.39, "hole_mass_mₑ": 1.6, "hole_masses_by_direction_mₑ": {"in the ab plane": 1.1, "along c": 17}, "hole_density_of_states_mass_mₑ": 3.1, "effective_density_of_valence_states_at_300_K_per_cm3": 1.4e+20, "valence_top_at": "Γ", "distance_to_the_next_valence_band_eV": 0.0}, "structure": {"cell": {"a": 3.638, "c": 28.703}, "sites": [["Lu", "6c", 0, 0, 0.3778], ["C", "3a", 0, 0, 0], ["Br", "6c", 0, 0, 0.2229]], "relaxed_in": "r²SCAN+rVV10", "starting_structure": "a calculated one, made by putting other elements into a structure from the Materials Project or the Crystallography Open Database and relaxing it with the learned potential PET-OMat"}, "ground_state": {"method": "r²SCAN+rVV10", "program": "dft", "energy_above_hull_meV_per_atom": 0, "magnetic_order": "none"}, "notes_on_the_results": {"notes": ["Two bands meet at the valence top, to within 5 meV."]}, "run_times": {"this_property": ["r²SCAN+rVV10 single point with band energies, 5 runs (5 atoms, 100 k-points): from 6 s (bands at 1 k-point) to 19 s (bands at 257 k-points) on 4 vCPUs (Intel Xeon), summing to 60 s.", "r²SCAN+rVV10 single point with band energies, 2 runs (5 atoms, 100 k-points, bands at 320 k-points): 7 to 8 s each on 16 vCPUs (Intel Xeon).", "BoltzTraP2, band interpolation and Boltzmann transport (5 atoms, 3 bands, 621 irreducible k-points): 46 s on 4 vCPUs (AMD EPYC).", "Together these used 11 vCPU-minutes."]}}